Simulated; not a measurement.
{"formula": "Pu2SeS2", "space_group": "Immm", "property": "refractive index and optical absorption", "method": {"name": "r²SCAN+rVV10 by independent particles, moved to HSE06's gap, without excitons, local fields, phonons or spin–orbit coupling", "program": "dft", "known_error": "We have no test on magnets, and in our tests on 54 other crystals with direct gaps over 1.2 eV, it missed the refractive index measured below the gap by 3% on average."}, "notes": ["Spin–orbit coupling, which is left out, splits a partly filled f shell, and may change the gap and this spectrum markedly.", "The onsets share the error of HSE06's gap. We have no test on such magnets, and in our tests on four magnetic dioxides of actinides HSE06 missed the measured gap by 0.3 eV on average.", "The remaining notes are on the crystal's structure and ground state.", "A partly filled 5f shell has several states in r²SCAN, and a calculation can end in one that is up to 0.1 eV per atom above the lowest, with another gap and another ranking of the magnetic orders.", "r²SCAN puts the filled 5f levels of plutonium too high and the empty ones too low, so the real gap may be much wider than r²SCAN's.", "With spin–orbit coupling a gap in r²SCAN+rVV10 is usually too narrow, so it needn't be nearer the real one than the gap without.", "r²SCAN+rVV10 can choose the wrong magnetic order, or give one to a crystal that really has none."], "caution": "Some of these results are doubtful; see the notes after them.", "structure": {"cell": {"a": 4.153, "b": 5.454, "c": 13.13}, "sites": [["Pu", "4i", 0, 0, 0.1576], ["Se", "2b", 0, 0.5, 0.5], ["S", "4j", 0.5, 0, 0.2978]], "relaxed_in": "r²SCAN+rVV10", "starting_structure": "a calculated one from the Alexandria database"}, "values": {"refractive_index_at_long_wavelengths": 2.48, "electronic_permittivity": 6.16, "refractive_index_at_589_nm": 2.92, "refractive_index_at_589_nm_by_polarisation": {"along a": 3.05, "along b": 2.73, "along c": 3.04}, "birefringence_at_long_wavelengths": 0.157, "birefringence_at_589_nm": 0.321, "abbe_number": null, "onset_of_direct_absorption_at_1_per_μm_eV": 1.99, "onset_above_band_gap_eV": 0.03, "onset_of_direct_absorption_at_10_per_μm_eV": 2.33, "direct_absorption_at_589_nm_per_μm": 7.5, "efficiency_of_an_ideal_solar_cell_0.5_μm_thick_by_direct_absorption_percent": 22.6}, "ground_state": {"method": "r²SCAN+rVV10", "program": "dft", "energy_above_hull_meV_per_atom": 105, "magnetic_order": "antiferromagnetic", "kind_of_order_is_decided_in_this_method": false}, "notes_on_the_results": {"notes": ["Every transition is moved up by 1.19 eV, which makes the least direct gap 1.98 eV, as in HSE06. That is also its band gap, to within 0.02 eV.", "The transition across r²SCAN+rVV10's least direct gap is forbidden or nearly so: its Kane energy 2|p|²/m is under 0.01 eV. The first transition at that point whose mean Kane energy is 1 eV or more lies 2.77 eV higher.", "Some polarisation reaches 1 per μm at 1.98 eV, and at 2.10 eV all of them do, a spread of 0.13 eV. By axis, it is first reached at 2.10 eV along a, 2.03 eV along b and 1.98 eV along c.", "Up to 9 eV, the mean ε₂, smoothed by 0.1 eV, has peaks of 2.2 at 2.3 eV, 5.3 at 4.0 eV, 6.2 at 6.4 eV and 5.9 at 7.6 eV.", "Light of 589 nm lies above the direct gap, so the index there is the real part of a complex one, which we haven't tested and which can change fast with the wavelength. The mean index doesn't rise from 656 nm to 486, where it is 2.78 and 2.59, so it has no Abbe number.", "Sunlight (AM1.5G) offers 15.4 mA/cm² above the band gap of 1.96 eV, of which a film 500 nm thick on a mirror, with no reflection at its front, absorbs 14.8. With only the radiative loss of a perfect absorber with that gap, a film's efficiency would be 22.6%. That is as uncertain as the absorption near the edge.", "The shift exceeds the gap that it corrects, so the strength of the absorption near the edge is uncertain. Where that absorption is strong, the index is uncertain too, even at long wavelengths. In a magnet one shift for all transitions is crude, and those within an ion's own shell, which colour many such crystals, are missing. Its magnetic order, with its orbitals, has less symmetry than the given structure, and so adds to any difference between polarisations. Domains, or warmth, would average that part out. With Pu, spin–orbit coupling could lower the edge by anything from almost nothing to about 1.2 eV, and no value from this spectrum is corrected for that. If p, d or f levels of Pu form a band edge, spin–orbit coupling mixes them, which can brighten a weak or forbidden transition, though not one that parity forbids, and can shrink the spread between polarisations. r²SCAN+rVV10 misplaces the f levels of Pu, so the transitions from or to them are unreliable.", "The order of its spins splits polarisations that the given structure makes alike, so the spread of the onsets is unsure, and the birefringence may owe something to that order.", "The remaining notes are on the crystal's structure and ground state.", "The ground state's moments on plutonium are the spins alone, without the orbital moments that spin–orbit coupling brings. The real moments on plutonium, and their order, may be quite different, or they may vanish.", "In its magnetic order, a distortion strains the crystal by up to 0.3%, which is averaged out in the structure that is given."]}, "run_times": {"this_property": ["HSE06 single point with band energies, 2 runs (10 atoms, 3×3×3 k-mesh, bands at 8 k-points, spin-polarised): 8.3 to 13 min each on 16 vCPUs (Intel Xeon).", "PBEsol+U single point, 2 runs (10 atoms, 12 k-points, spin-polarised): 14 to 30 s each on 4 vCPUs (Intel Xeon).", "PBEsol+U search for the lowest filling of the orbitals (10 atoms, 12 k-points, spin-polarised, light settings): 61 s on 4 vCPUs (Intel Xeon).", "r²SCAN+rVV10 single point with independent-particle optics, 2 runs (10 atoms, 288 k-points, spin-polarised): 2.2 min (1 k-point for the optics, 65 empty bands) and 21 min (101 empty bands, k·p interpolation between the k-points) on 16 vCPUs (Intel Xeon).", "Together these used 12 vCPU-hours."]}}